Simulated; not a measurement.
{"formula": "CsI2Br", "space_group": "Pnma", "property": "electric field gradients and quadrupole couplings", "method": {"name": "r²SCAN+rVV10", "program": "dft", "known_error": "In our tests on 74 crystals, 83 quadrupole couplings of various elements lay typically 10% from the measured ones, and within 25% four times in five, though small ones can be far off."}, "notes": ["The gradients are for atoms at rest. Vzz is the tensor's principal value of largest size. A coupling is the size of eQVzz/h, for the isotope's tabulated quadrupole moment Q (Stone, IAEA, INDC(NDS)-0833, 2021). A site's number counts its element's sites in the structure's order.", "Spin–orbit coupling is left out, which can move the gradients at and beside I. In our tests it moved some heavy elements' by next to nothing, and Bi's in Bi₂Se₃ by over half.", "The remaining notes are on the crystal's structure and ground state.", "The gap of a halide in r²SCAN+rVV10 is typically 25 to 35% too narrow, by our tests.", "With spin–orbit coupling a gap in r²SCAN+rVV10 is usually too narrow, so it needn't be nearer the real one than the gap without."], "values": {"sites": {"Cs": {"Vzz_1e21_V_per_m2": -1.48, "asymmetry": 0.42, "isotope": "133Cs", "quadrupole_coupling_size_MHz": 0.122, "highest_NQR_line_MHz": 0.026}, "I1": {"Vzz_1e21_V_per_m2": 144, "asymmetry": 0.03, "isotope": "127I", "quadrupole_coupling_size_MHz": 2389, "highest_NQR_line_MHz": 716}, "I2": {"Vzz_1e21_V_per_m2": 89.1, "asymmetry": 0.03, "isotope": "127I", "quadrupole_coupling_size_MHz": 1482, "highest_NQR_line_MHz": 444}, "Br": {"Vzz_1e21_V_per_m2": 32.4, "asymmetry": 0.01, "Vzz_axis": "towards a neighbouring I", "isotope": "79Br", "quadrupole_coupling_size_MHz": 242, "highest_NQR_line_MHz": 121}}}, "structure": {"cell": {"a": 10.803, "b": 6.544, "c": 9.627}, "sites": [["Cs", "4c", 0.1642, 0.25, 0.0456], ["I", "4c", 0.1277, 0.25, 0.5476], ["I", "4c", 0.4254, 0.25, 0.7653], ["Br", "4c", 0.3365, 0.25, 0.3632]], "relaxed_in": "r²SCAN+rVV10", "starting_structure": "a calculated one from the Materials Project"}, "ground_state": {"method": "r²SCAN+rVV10", "program": "dft", "energy_above_hull_meV_per_atom": 0, "magnetic_order": "none"}, "notes_on_the_results": {"notes": ["Among the atoms of Br, Vzz lies along 2 different directions.", "By Löwdin's projections, Br's p orbital along the axis of Vzz holds 1.61 electrons, and the two across it 1.87 each on average. These counts move charge from anions to cations, so they compare only between sites with like neighbours, and to about 0.03 electron. In our tests such counts followed large changes of a gradient, but not always those of about 10%."]}, "run_times": {"this_property": ["r²SCAN+rVV10 single point with electric field gradients (16 atoms, 60 k-points): 13 s on 16 vCPUs (AMD EPYC).", "r²SCAN+rVV10 single point (16 atoms, 60 k-points): 19 s on 16 vCPUs (AMD EPYC).", "Together these used 8.5 vCPU-minutes."]}}